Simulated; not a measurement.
{"material": "amorphous C₇₆H₁₃Si₁₁ at 2.675 g/cm³", "nominal_atomic_percent": {"C": 76.0, "H": 13.0, "Si": 11.0}, "how_its_cells_were_made": "Learned potentials (NEPs) cooled 6 melts of about 108 atoms (starting temperature 4000 K) at 35 to 140 K/ps, at the stated density. Of several coolings of each, the amorphous one of lowest energy was annealed by the learned potential PET-MAD. The amorphous ones were 3 from NEP89. VASP, in r²SCAN+rVV10 without spin, then relaxed each glass's atoms at 0 K. Springs hindered gas molecules from forming while it was hot. The density is an input. So fast a quench leaves far more dangling bonds than a real film has, and the composition may really crystallise or unmix.", "cell": "Number 2 of 3. One cell's values scatter about the glass's.", "atoms_in_the_cell": {"C": 83, "H": 14, "Si": 12}, "structure": {"method": "A learned potential's quench, last relaxed in r²SCAN+rVV10 by our DFT code.", "cubic_cell_side_angstrom": 9.423, "positions_angstrom": {"C": [[7.61, 7.16, 4.34], [3.8, 0.57, 4.14], [6.7, 2.38, 2.2], [1.96, 8.67, 7.86], [8.32, 6.51, 3.31], [6.12, 1.12, 0.25], [1.52, 2.03, 9.12], [1.41, 0.62, 3.73], [7.26, 3.84, 5.74], [6.98, 9.28, 2.36], [3.64, 2.99, 1.73], [4.03, 1.01, 7.69], [0.26, 6.83, 3.03], [5.11, 0.14, 3.9], [6.08, 1.8, 5.26], [5.66, 4.47, 1.6], [8.11, 9.16, 6.74], [8.42, 1.67, 4.95], [5.23, 5.33, 0.4], [0.47, 1.46, 8.44], [6.53, 3.38, 1.06], [0.33, 4.98, 8.55], [7.26, 2.5, 5.34], [2.24, 2.9, 1.9], [7.77, 5.6, 2.38], [3.62, 1.51, 5.31], [4.53, 7.39, 1.49], [1.33, 2.17, 1.08], [5.64, 5.86, 3.61], [4.84, 3.68, 5.89], [6.21, 6.82, 4.43], [0.11, 2.0, 1.76], [1.8, 4.78, 3.52], [0.31, 9.2, 3.45], [3.98, 0.14, 8.8], [0.48, 8.17, 2.53], [8.8, 7.9, 7.29], [1.37, 1.82, 4.48], [3.13, 9.26, 1.97], [6.03, 4.4, 6.09], [3.89, 2.4, 8.14], [0.32, 1.59, 7.03], [3.37, 0.65, 6.54], [8.84, 0.96, 6.24], [2.77, 0.3, 3.26], [2.47, 2.4, 5.06], [0.31, 5.21, 0.61], [8.48, 4.99, 1.23], [1.42, 4.62, 4.98], [2.65, 6.12, 1.04], [2.76, 8.9, 9.01], [0.12, 2.96, 2.92], [8.53, 1.36, 1.06], [2.49, 3.73, 5.49], [2.27, 8.89, 0.94], [2.68, 2.78, 8.63], [1.42, 5.71, 1.32], [3.45, 6.7, 2.15], [6.16, 0.43, 4.86], [5.02, 0.1, 0.33], [4.77, 4.62, 8.73], [8.49, 4.61, 5.67], [4.56, 8.89, 1.64], [4.85, 2.36, 5.46], [0.25, 7.96, 0.11], [0.97, 8.38, 1.17], [8.77, 1.05, 9.16], [3.6, 4.34, 6.07], [1.11, 5.79, 2.72], [0.73, 7.93, 8.13], [6.4, 5.3, 2.58], [5.21, 6.75, 0.52], [5.55, 9.14, 2.69], [7.11, 1.12, 1.51], [5.54, 7.32, 5.58], [5.86, 2.56, 0.01], [0.12, 3.95, 5.13], [7.73, 4.02, 0.44], [4.37, 4.01, 2.2], [4.98, 3.2, 8.63], [0.09, 2.57, 4.45], [1.49, 3.56, 2.8], [2.4, 9.07, 6.6]], "H": [[8.79, 3.73, 2.77], [2.84, 7.37, 2.75], [7.38, 8.42, 1.81], [1.8, 8.87, 5.73], [2.69, 3.77, 9.08], [5.72, 2.26, 2.66], [3.06, 6.18, 0.06], [2.55, 7.1, 4.82], [7.36, 2.7, 2.99], [4.06, 2.21, 1.12], [4.46, 7.42, 5.48], [0.48, 3.96, 8.2], [8.39, 3.27, 0.03], [0.89, 2.41, 6.64]], "Si": [[3.81, 5.3, 3.33], [7.31, 0.36, 8.39], [8.0, 7.46, 9.01], [5.7, 7.94, 8.63], [3.7, 5.52, 7.48], [1.51, 6.19, 7.74], [7.9, 0.04, 4.02], [5.91, 6.06, 6.93], [6.27, 8.83, 6.37], [8.64, 6.59, 5.83], [7.81, 5.29, 8.44], [1.43, 6.39, 5.48]]}}, "density": {"method": "It's an input.", "g_per_cm3": 2.68}, "pressure": {"method": "The static pressure at that density, in r²SCAN+rVV10 by our DFT code.", "known_error": "It was within 1.5 GPa of VASP's in 19 films. It depends on the quench, and isn't a prediction of a deposited film's stress.", "caution": "Some of these results are doubtful; see the notes after them.", "gpa": 14.7, "notes_on_the_results": {"caution": ["At this density the quenched network is strongly compressed, so the values below aren't those of a film that is free of stress."]}}, "thermal_conductivity": {"method": "Calculated by the harmonic theory of Allen and Feldman, in r²SCAN+rVV10 without spin, by our plane-wave PAW DFT code. That relaxed the cell's atoms again at its volume, to 0.003 eV/Å, and found its force constants by perturbation theory, at 500 eV and the k-point (¼, ¼, ¼). They were interpolated to 4×4×4 wavevectors. The long-ranged forces of the Born charges are left out in this cell, where the filled and empty levels at that k-point, which may be a defect's, lie within 0.5 eV, and the levels there are smeared by 0.05 eV. A mode's diffusivity sums its couplings to the others by the heat flux, and we gave that sum's delta function a Gaussian's standard deviation of 2.4 meV, which is four spacings of the lower half of the modes. The modes have Bose–Einstein statistics, and the structure is frozen at every temperature. Anharmonicity, the long free paths of sound waves, any electrons' heat and a film's interfaces are left out.", "known_error": "It failed its check, and can read far too low. For 17 films of silicon nitride, silicon and carbon at room temperature, it gave a median 0.7 of the measured value, and 0.4 to 1.0 for eight in ten. It told them apart no better than one constant does. Hydrogenated silicon came out at a third of the measured value, and a bulk diamond-like carbon at under a tenth. Three carbon films read 0.8 to 1.5 at room temperature, and 0.4 to 0.9 at 100 K.", "cautions": ["Some of these results are doubtful; see the notes after them."], "at_300_k_w_per_m_k": 1.35, "along_x_y_and_z_at_300_k_w_per_m_k": [1.9, 1.07, 1.08], "by_temperature_w_per_m_k": {"100 K": 0.415, "150 K": 0.7, "200 K": 0.955, "250 K": 1.17, "300 K": 1.35, "400 K": 1.61, "500 K": 1.77, "600 K": 1.89}, "notes_on_the_results": {"cautions": ["In this cell, halving or doubling the Gaussian changes the value at 100 K by 17%."]}}, "notes_on_the_results": {"remarks": ["3 of the 6 melts ended with crystallites or stacked layers, and are left out."]}, "run_times": ["r²SCAN+rVV10 relaxation, perturbation theory and Allen–Feldman sums in our DFT code (109 atoms): 364 s on 16 vCPUs (AMD EPYC)."]}